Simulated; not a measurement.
{"formula": "C6H14N8O4S2", "space_group": "C2/c", "property": "relaxed structure and formation energy", "method": {"name": "r²SCAN+rVV10", "program": "dft", "known_error": "On molecular and organic crystals with hydrogen in our tests, none with a Hubbard U, it put 14 formation energies 0.1 eV per atom below their measured enthalpies, and made volumes 5% too small, on average. Its competing phases and elements may have used any of our builds. Put on one zero, their energies agreed within 0.13 meV per atom in nine of ten, but about one magnetic run in fifty ended in another state."}, "notes": ["A learned potential took the relaxation's first steps, and DFT finished it. No distortion of lower symmetry was looked for, except any that an order of spins or orbitals brings, so the crystal may be unstable against one.", "The hull is built from a list of measured and predicted phases of these elements, in the same method. Most of those were relaxed by a learned potential and then loosely by DFT, which in a few left the potential's cell as it was.", "The formation energy leaves out zero-point energy, which matters with so much hydrogen, and in our tests those of compounds rich in N–H bonds lay 0.06 to 0.19 eV per atom below their measured enthalpies.", "The cohesive energy is relative to free atoms, and not to free molecules.", "An organic compound can lie far above the hull and still keep, since its bonds change only over high barriers.", "The groups are judged by their atoms' distances, and leave out bonds to metals.", "A label such as C1 counts that element's sites, in the structure's order.", "The formation energy is relative to graphite, H₂ molecules, O₂ molecules, N₂ molecules and orthorhombic S₈.", "Our list of phases has no other structure of this formula, so none was compared.", "In a crystal of molecules, the gap in r²SCAN+rVV10 was typically 35 to 45% narrower than by G₀W₀ in our tests."], "values": {"formation_energy_eV_per_atom": -0.451, "energy_above_hull_meV_per_atom": 60, "cohesive_energy_eV_per_atom": 4.42, "band_gap_eV": 3.66, "gap_is_direct": false, "least_direct_gap_eV": 3.71, "density_g_per_cm3": 1.67, "volume_Å3_per_atom": 9.56, "magnetic_order": "none", "covalent_groups_of_non_metals_per_formula_unit": {"C2H7N4S": 2, "C2O4": 1}, "dimensions_of_bonding": 0, "is_polar": false, "nearest_neighbours_Å": {"H–N": 1.02, "C–O": 1.25, "C–N": 1.31, "C–S": 1.69}, "neighbours": {"C1": "2 N at 1.33 and 1.38 Å (113° apart) and 1 S at 1.69 Å", "C2": "3 N (1 at 1.31, 1 at 1.32 and 1 at 1.37 Å)", "C3": "2 O at 1.25 and 1.26 Å (126° apart) and 1 C at 1.56 Å", "H1": "1 N at 1.02 Å, facing 1 S at 2.34 Å (N–H···S 162°)", "H2": "1 N at 1.02 Å, facing 1 S at 2.19 Å (N–H···S 137°)", "H3, H4, H5, H6 and H7": "1 N at 1.02 to 1.04 Å, facing 1 O at 1.76 to 1.88 Å (N–H···O 145 to 173°)", "O1 and O2": "1 C at 1.25 to 1.26 Å", "N1, N2 and N4": "2 H at 1.02 to 1.03 Å (119 to 124° apart) and 1 C at 1.31 to 1.33 Å", "N3": "1 H at 1.04 Å and 2 C at 1.37 and 1.38 Å (C–N–C 130°)", "S": "1 C at 1.69 Å"}, "lowest_mixture_of_other_formulas": [{"formula": "NH4CH2O2N", "space_group": "Ibam", "share_of_atoms": 0.508, "formation_energy_eV_per_atom": -0.731, "structure_is_from": "the Materials Project"}, {"formula": "(NH4)2S5", "space_group": "P2_1/c", "share_of_atoms": 0.158, "formation_energy_eV_per_atom": -0.3, "structure_is_from": "the Materials Project"}, {"formula": "C", "share_of_atoms": 0.13}, {"formula": "N2", "space_group": "P4_2/mnm", "share_of_atoms": 0.109, "formation_energy_eV_per_atom": -0.047, "structure_is_from": "the Materials Project"}, {"formula": "(NH4)2SO4", "space_group": "Pna2_1", "share_of_atoms": 0.095, "formation_energy_eV_per_atom": -0.92, "structure_is_from": "the Materials Project"}], "energy_above_that_mixture_meV_per_atom": 60}, "structure": {"cell": {"a": 10.229, "b": 12.028, "c": 10.678, "beta": 98.17}, "sites": [["C", "8f", 0.0845, 0.1743, 0.0724], ["C", "8f", 0.1354, 0.3756, 0.1011], ["C", "8f", 0.2334, 0.3102, 0.5194], ["H", "8f", 0.0578, 0.0089, 0.1059], ["H", "8f", 0.0856, 0.346, 0.9156], ["H", "8f", 0.1208, 0.0888, 0.2382], ["H", "8f", 0.1301, 0.4876, 0.9606], ["H", "8f", 0.1587, 0.2542, 0.2354], ["H", "8f", 0.1846, 0.4234, 0.283], ["H", "8f", 0.1936, 0.4711, 0.6669], ["O", "8f", 0.1737, 0.3717, 0.4354], ["O", "8f", 0.2323, 0.1629, 0.3668], ["N", "8f", 0.0908, 0.0834, 0.1435], ["N", "8f", 0.1157, 0.4053, 0.9814], ["N", "8f", 0.1244, 0.2683, 0.1408], ["N", "8f", 0.1682, 0.45, 0.1913], ["S", "8f", 0.0324, 0.17, 0.9155]], "relaxed_in": "r²SCAN+rVV10", "before_relaxation": {"source": "a calculated one from the Materials Cloud three-dimensional crystals database, as copied in the data set Massive Atomic Diversity", "space_group": "C2/c", "cell": {"a": 11.241, "b": 11.829, "c": 10.905, "beta": 100.21}, "sites": [["C", "8f", 0.0828, 0.1732, 0.0791], ["C", "8f", 0.1485, 0.3734, 0.1085], ["C", "8f", 0.2365, 0.3112, 0.5202], ["H", "8f", 0.047, 0.005, 0.1101], ["H", "8f", 0.0904, 0.3427, 0.9267], ["H", "8f", 0.1148, 0.0845, 0.2425], ["H", "8f", 0.1428, 0.4878, 0.9682], ["H", "8f", 0.1678, 0.2475, 0.2411], ["H", "8f", 0.1998, 0.4202, 0.2901], ["H", "8f", 0.211, 0.4719, 0.674], ["O", "8f", 0.1843, 0.3771, 0.4373], ["O", "8f", 0.2319, 0.164, 0.3656], ["N", "8f", 0.0816, 0.0807, 0.1486], ["N", "8f", 0.1257, 0.4039, 0.9905], ["N", "8f", 0.1318, 0.2651, 0.1468], ["N", "8f", 0.1903, 0.4463, 0.198], ["S", "8f", 0.0275, 0.1724, 0.9246]]}}, "notes_on_the_results": {"notes": ["The strongest bonds, judged by their lengths, form separate C₂H₇N₄S and C₂O₄ groups, and the shortest contact between those is H–O at 1.76 Å. Between atoms other than H it is O–N at 2.76 Å.", "No moments survive from a start with parallel spins.", "The band gap is indirect, from the zone-boundary point k = (0.5, 0.5, 0) to the zone-boundary point k = (0.5, 0.5, −0.5). At their nearest, the two edges' k-points lie 0.30 Å⁻¹ apart. The least direct gap lies at a point near k = (0.37, 0.55, 0.31). Here k is in the reciprocal axes of the conventional cell."]}, "run_times": {"relaxation_and_ground_state": ["The learned potential PET-MAD, first guess at the structure, which DFT may not use (68 atoms): 62 s on 4 vCPUs (AMD EPYC).", "r²SCAN+rVV10 single point (68 atoms, 18 k-points, spin-polarised): 13 s on 16 vCPUs (AMD EPYC).", "r²SCAN+rVV10 relaxation, 3 runs (68 atoms): from 12 s (18 k-points, 2 steps) to 27 s (18 k-points, 11 steps) on 16 vCPUs (AMD EPYC), summing to 59 s.", "r²SCAN+rVV10 single point with band energies, 3 runs (68 atoms, 18 k-points): from 18 s (bands at 39 k-points) to 23 s (bands at 54 k-points) on 16 vCPUs (AMD EPYC), summing to 61 s.", "Together these used 40 vCPU-minutes."]}}